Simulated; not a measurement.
{"formula": "WS2", "space_group": "P6_3/mmc", "property": "point defect", "of": {"defect": "Y on W's site"}, "method": {"name": "r²SCAN+rVV10 supercell at one k-point, searched from several starting structures in PBEsol, corrected for its size, and set against HSE06's band edges, with the energies of the states that are stable or nearly so from a larger supercell of 114 atoms", "program": "VASP 6.6.1, with our DFT code for the band edges and the permittivity, and pydefect 0.10.1 for the correction", "known_error": "This sort of defect wasn't checked systematically, but donors' levels deeper than 0.1 eV were 0.4 eV from measured ones on average, and anion vacancies' 0.6 eV; formation energies were 0.5 eV off for Schottky and Frenkel pairs, nearly all in halides, and a like calculation of neutral oxygen vacancies was 0.8 eV off; those tests had no larger supercell."}, "notes": ["Charges from +1 to −1 were calculated, in a supercell of 54 atoms whose images lie 9.5 Å apart. There, at one mean-value k-point, away from Γ, VASP relaxed 13 defect structures with PBEsol, and then, with r²SCAN+rVV10, the best at each charge that the defect held. A relaxation stops, often at its first step in the second functional, once it is predicted to gain under 4 meV more in the first or 8 meV in the second, and that gain is counted. One that runs out of steps may have up to 50 meV left. The size correction (after Kumagai and Oba) uses a static permittivity of 5.4 to 13.3 by axis.", "The remaining notes are on the crystal's structure and ground state.", "The gap in r²SCAN+rVV10 is typically 20 to 30% too narrow, by our tests."], "caution": "Some of these results are doubtful; see the notes after them.", "structure": {"cell": {"a": 3.17, "c": 12.492}, "sites": [["W", "2c", "1/3", "2/3", 0.25], ["S", "4f", "1/3", "2/3", 0.6249]], "relaxed_in": "r²SCAN+rVV10", "starting_structure": "a measured one from the Crystallography Open Database"}, "values": {"host_band_gap_eV": 1.58, "stable_charges": [0, -1], "further_charges_may_be_stable": true, "transition_levels": [{"charges": "0/-1", "above_valence_band_eV": 0.13, "below_conduction_band_eV": 1.45}], "formation_energy_with_fermi_level_at_valence_band_top_eV": {"+1": 4.68, "0": 3.96, "-1": 4.08}, "formation_energy_with_fermi_level_in_mid_gap_eV": null, "growth_for_these_energies": {"favours_the_defect": "most", "chemical_potentials_from_elements_at_0_K_eV": {"Y": -5.94, "W": -2.58}, "in_equilibrium_with": ["solid YS₂ (structure by analogy)"]}}, "ground_state": {"method": "r²SCAN+rVV10", "program": "our DFT code", "energy_above_hull_meV_per_atom": 0, "magnetic_order": "none"}, "notes_on_the_results": {"notes": ["Aligned by the mean electrostatic potential, HSE06's valence-band top lies 0.23 eV below r²SCAN+rVV10's, and its conduction-band bottom 0.20 eV above r²SCAN+rVV10's, whose gap is 1.15 eV with the supercell's settings. These values leave out spin–orbit coupling, which narrows the ground state's gap by 0.05 eV. Unless it is said below, a deep level stays put while those edges move, so its depth changes by that edge's shift.", "With r²SCAN+rVV10, VASP also relaxed the states that are stable or nearly so in a larger supercell, of 114 atoms whose images lie 13.8 Å apart, and corrected them likewise. That changed their energies by −0.35 eV at 0 and −0.44 eV at −1. The results include those changes, while the structures and any other state's energy are the first cell's. Counting from the valence-band top, the first cell alone gave (0/−1) at 0.22 eV. A still larger cell might move the formation energy by up to as much again, either way.", "At a charge of −1, it has 6 S at 2.57 Å, where W had 6 S at 2.41 Å. At a charge of 0, with one unpaired electron and 71% of the atoms' spin on four W, it has 6 S at 2.58 Å, where W had 6 S at 2.41 Å.", "The spin isn't settled, since in the first supercell, with three unpaired electrons the charge of 0 lies only about 0.15 eV higher than with one; and with two unpaired electrons the charge of −1 lies only about 0.11 eV higher than with none.", "These numbers aren't settled, and are only for information. In mid-gap the formation energy came out at 3.29 eV.", "At a charge of +1, where it isn't stable, the last carriers may be the band's own, which only so small a cell holds near the defect. No charge more negative than −1 was calculated, though it may reach one, so a level may be missing, and the formation energy too high. This Y has three valence electrons fewer than the W that it replaces, so the defect could take electrons as far as a charge of −3, and may well have further acceptor levels. Each charge's spin was chosen at a k-point that splits degenerate levels, and in PBEsol unless another came close there, so a higher one may be the true one. Only the nearest neighbours are listed, so longer bonds may be left out. Where Y has a partly filled d shell, its levels are less sure, since r²SCAN misplaces such a shell.", "The functionals r²SCAN+rVV10 and HSE06 agree that this defect can turn negative (an acceptor level), and that it is stable at a charge of 0 and −1. A level counts here however deep it is, and needn't dope the crystal. Further charges may be stable in each. The one level that can be compared is (0/−1): r²SCAN+rVV10 and HSE06 put it 8% and 6% of the way up their gaps, and differ by 2% of the gap. In HSE06 it is taken as shallow, with a hydrogen-like model's depth. These results aren't independent: the hybrid starts from r²SCAN+rVV10's structures and spins and tries no other charge, and r²SCAN+rVV10 takes HSE06's band edges. The defect wasn't calculated in DD-RSH-CAM.", "Across a series of dopants on W's site in this crystal, r²SCAN+rVV10, HSE06 and DD-RSH-CAM agree on the trend of the levels that all three give as values. Among 7 dopants, 22 pairs of those levels have the same charges and lie at least 5% of the gap apart in some functional, and all three put 22 of these pairs in the same order. That leaves out any level that one of them doesn't settle, on which they may agree less. On whether a dopant can turn positive, negative, both or neither anywhere in the gap, they agree for 7 of the 7 whose stable charges all three give."]}, "run_times": {"this_property": ["Our DFT code, r²SCAN single point, 2 runs (6 atoms): 5 s (98 k-points) and 5 s (432 k-points) on 4 vCPUs (AMD EPYC).", "Our DFT code, r²SCAN single point with band energies, 4 runs (6 atoms): from 4 s (98 k-points, bands at 7 k-points) to 5 s (98 k-points, bands at 21 k-points) on 4 vCPUs (AMD EPYC), summing to 18 s.", "Our DFT code, HSE06 single point with band energies (6 atoms, 243 k-points, bands at 4 k-points): 33 s on 16 vCPUs (AMD EPYC).", "Our DFT code, r²SCAN DFPT Γ-point phonons, permittivity and Born charges with their ground state (6 atoms, 243 k-points, further k-points of its own for the field's response): 18 s on 16 vCPUs (AMD EPYC).", "pydefect, finite-size charge corrections, 15 runs: 3 to 4 s each on 4 vCPUs (AMD EPYC), summing to 53 s.", "Its runs, timed or not, include those on the perfect crystal, and any on an element, but not those behind its hull of competing phases."]}}